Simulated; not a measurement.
{"formula": "GaAlAs2", "space_group": "P-4m2", "property": "point defect", "of": {"defect": "interstitial As"}, "method": {"name": "HSE06 supercell at one k-point, with the atoms relaxed from where r²SCAN left them after a search in PBEsol, and corrected for its size, with r²SCAN's changes of energy in a larger supercell of 96 atoms", "program": "VASP 6.6.1, with our DFT code for the band gap and the permittivities, and pydefect 0.10.1 for the correction", "known_error": "This sort of defect wasn't checked systematically, but donors' levels deeper than 0.1 eV were 0.3 eV from measured ones on average, and anion vacancies' 0.5 eV; it binds localised holes less deeply than our study in r²SCAN, by up to 2 eV in the widest gaps; those tests had no larger supercell and no relaxation in the hybrid."}, "notes": ["Charges from +3 to −3 were calculated, in a supercell of 48 atoms whose images lie 10.6 Å apart. There, at one mean-value k-point, away from Γ, VASP relaxed 40 defect structures with PBEsol, and then, with r²SCAN, the best at each charge that the defect held. A relaxation stops, often at its first step in the second functional, once it is predicted to gain under 4 meV more in the first or 8 meV in the second, and that gain is counted. One that runs out of steps may have up to 50 meV left. The size correction (after Kumagai and Oba) uses a static permittivity of 11.7 to 11.8 by axis.", "Each charge's spin was chosen in PBEsol, at a k-point that splits degenerate levels, so a higher one may be the true one. Only its likeliest places were calculated, so a lower one may have been missed. Only the nearest neighbours are listed, so longer bonds may be left out.", "The remaining notes are on the crystal's structure and ground state.", "The gap in r²SCAN is typically 20 to 30% too narrow, by our tests."], "caution": "Some of these results are doubtful; see the notes after them.", "values": {"host_band_gap_eV": 1.84, "stable_charges": [3, 1, 0, -1], "transition_levels": [{"charges": "+3/+1", "above_valence_band_eV": 0.14, "below_conduction_band_eV": 1.7}, {"charges": "+1/0", "above_valence_band_eV": 0.46, "below_conduction_band_eV": 1.38}, {"charges": "0/-1", "above_valence_band_eV": 0.84, "below_conduction_band_eV": 1.01}], "capture_of_a_carrier": {"charge_before": 0, "captures": "electron", "zero_phonon_line_eV": 1.01, "relaxation_energy_eV": 0.22, "mean_phonon_energy_meV": 32, "huang_rhys_factor": 7.0, "classical_barrier_to_nonradiative_capture_eV": 0.7, "emission_peak_if_radiative_eV": 0.78, "emission_width_at_300_K_eV": 0.27}}, "structure": {"cell": {"a": 4.013, "c": 5.668}, "sites": [["Ga", "1a", 0, 0, 0], ["Al", "1c", 0.5, 0.5, 0.5], ["As", "2g", 0, 0.5, 0.2507]], "relaxed_in": "r²SCAN", "starting_structure": "an ordered model of a disordered alloy, made by putting other elements into a structure from the Materials Project or the Crystallography Open Database and relaxing it with the learned potential PET-OMat"}, "ground_state": {"method": "r²SCAN", "program": "our DFT code", "energy_above_hull_meV_per_atom": 4, "magnetic_order": "none"}, "notes_on_the_results": {"notes": ["VASP then relaxed the perfect cell and seven of the defect's structures in HSE06, on the same lattice. The perfect cell's atoms hardly moved. The valence-band top is the perfect cell's highest level, moved by r²SCAN's step from its k-point to the true top, and the gap of 1.8 eV is HSE06's by our DFT code.", "With r²SCAN, VASP also relaxed the states that are stable or nearly so in a larger supercell, of 96 atoms whose images lie 13.9 Å apart, and corrected them likewise. That changed their energies by +0.06 eV at +3, +0.09 eV at +2, 0.00 eV at +1, +0.15 eV at 0 and +0.08 eV at −1. HSE06 wasn't run in that cell, and its energies at those charges are given the same changes.", "As the Fermi level rises through the gap, the defect's charge goes from +3 to +1, then 0, then −1. (+3/+1) lies 0.14 eV above the valence-band top and 1.70 eV below the conduction-band bottom. It takes more than one electron at once (negative U), and there the charge +2 lies 0.14 eV higher. (+1/0) lies 0.46 eV above the valence-band top and 1.38 eV below the conduction-band bottom. (0/−1) lies 0.84 eV above the valence-band top and 1.01 eV below the conduction-band bottom.", "Counting from the valence-band top, the study from r²SCAN's energies, in the same gap, has (+3/+1) at 0.09 eV; (+1/0) unsettled at 0.33 eV; (0/−1) at 0.83 eV. That study's energy at a charge of 0 isn't plain r²SCAN's, whose self-interaction tends to spread a carrier. The trapped hole's energy is taken from its orbital, as calculated in the same structure without that carrier.", "At a charge of −1, it has 1 Ga at 2.33 Å, 2 Al at 2.49 to 2.54 Å and 1 As at 2.49 Å, and one As atom has moved 1.3 Å away from it. At a charge of 0, with one unpaired electron and 63% of the atoms' spin on two As, it has 1 Ga at 2.37 Å, 1 As at 2.39 Å and 2 Al at 2.58 to 2.61 Å, and one As atom has moved 1.3 Å away from it. At a charge of +1, it has 3 As at 2.52 Å, 2 Al at 2.54 Å and 1 Ga at 2.62 Å. At a charge of +3, it has 2 Ga at 2.67 to 2.73 Å, 2 Al at 2.71 to 2.74 Å and 6 As at 2.73 to 2.93 Å.", "The defect's own relaxation in HSE06 gained 0.01 eV at +3, 0.01 eV at +2, 0.01 eV at +1, 0.01 eV at 0, 0.01 eV at −1 and 0.01 eV at −3. With self-interaction taken out, the study in r²SCAN traps a hole 0.83 eV from the valence-band top, at a charge of 0. Methods can differ by half an eV or more on such a carrier, even on one structure.", "At a charge of 0 the defect can capture an electron from the conduction-band bottom, which frees 1.01 eV. The atoms then move, by 1.8 amu^½ Å in mass-weighted distance, and give 0.22 eV to phonons, so the emission peaks at 0.78 eV. Of that relaxation, 0.04 eV is the correction for the cell's size, mostly for the ions' polarisation beyond it. The motion and its forces are only those within the cell. By the forces that set off that motion, the phonons' mean energy is 32 meV, and so the Huang–Rhys factor is 7.0. That makes the band 0.20 eV wide at half its height in the cold, and 0.27 eV at 300 K. The two states' parabolas cross 0.70 eV up, which is the classical barrier to capture without light. Any error in HSE06's gap passes into these energies. Stiff modes rule the phonons' mean energy, so the Huang–Rhys factor is a lower bound. In our one test, HSE06 put the emission of C in GaN 0.6 eV too low.", "That near the valence-band top, and at so high a charge, (+3/+1) may not lie in the gap at all, given the error of the correction for the cell's size.", "Another form of this crystal is 1 meV per atom lower, so this one may be unstable to a distortion that this supercell can't hold."]}, "run_times": {"this_property": ["Our DFT code, r²SCAN single point (4 atoms, 96 k-points): 5 s on 4 vCPUs (AMD EPYC).", "Our DFT code, HSE06 single point with band energies (4 atoms, 245 k-points, bands at 2 k-points): 21 s on 16 vCPUs (AMD EPYC).", "Our DFT code, r²SCAN single point with band energies (4 atoms, 245 k-points, bands at 4 k-points): 5 s on 4 vCPUs (AMD EPYC).", "Our DFT code, r²SCAN DFPT Γ-point phonons, permittivity and Born charges with their ground state (4 atoms, 150 k-points, 968-point k-mesh for the density and further k-points of its own for the field's response): 52 s on 4 vCPUs (AMD EPYC).", "pydefect, finite-size charge corrections, 57 runs: 2 to 3 s each on 4 vCPUs, summing to 2.3 min.", "Its runs, timed or not, include those on the perfect crystal, and the semilocal search for the defect's structures."]}}